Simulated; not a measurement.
{"formula": "Hf2Ni9As", "space_group": "P4/mmm", "property": "Bader charges", "method": {"name": "r²SCAN, with Bader's analysis of the density", "program": "our DFT code", "known_error": "In our tests on over 100 crystals, our DFT code's and VASP's mean charges of an element differed by 0.01 e in the median, and by about 0.3 e at most, in perchlorates, where our DFT code's match a calculation with all the electrons."}, "notes": ["Sites are numbered by element in the order of the structure's list, and are given only where an element's atoms differ by 0.05 e or more.", "A Bader charge is not an oxidation state: in a salt it's usually smaller, and in an alloy it also counts how the atoms share the space.", "Our own script averages the atoms' charges, and gives any maximum of the density on a bond between two like atoms of a non-metal or metalloid to those atoms.", "Electrons between the atoms, as in an electride, count as an atom's unless the density has a maximum there.", "The values leave out spin–orbit coupling."], "values": {"mean_charges_e": {"Hf": 1.6, "Ni": -0.33, "As": -0.23}, "charges_of_unlike_sites_e": {"Ni1": 0.04, "Ni2": -0.53, "Ni3": -0.52, "Ni4": -0.23}, "mean_basin_volumes_Å3": {"Hf": 11.8, "Ni": 11.9, "As": 14.4}}, "structure": {"cell": {"a": 3.657, "c": 10.879}, "sites": [["Hf", "2g", 0, 0, 0.3297], ["Ni", "1c", 0.5, 0.5, 0], ["Ni", "2e", 0, 0.5, 0.5], ["Ni", "2h", 0.5, 0.5, 0.3276], ["Ni", "4i", 0, 0.5, 0.1569], ["As", "1a", 0, 0, 0]], "relaxed_in": "r²SCAN", "starting_structure": "a calculated one from the Alexandria database"}, "ground_state": {"method": "r²SCAN", "program": "our DFT code", "energy_above_hull_meV_per_atom": 51, "magnetic_order": "none"}, "run_times": {"this_property": ["Our DFT code, r²SCAN single point with Bader charges (12 atoms, 588 k-points): 53 s on 4 vCPUs (AMD EPYC)."]}}